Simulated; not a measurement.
{"step": "CH3C(CH)OH* → CH2C(CH)OH* + H*", "face": "Ru(0001)", "about": "Part of a network of reactions for the thermal atomic layer deposition of Ru on itself. The slab was cut from the crystal at rev-vdW-DF2's lattice (a = 2.711, c = 4.276 Å), and is 6.4 Å thick, with its lowest 50% of atoms held. In rev-vdW-DF2's tests of this slab with Cl, CO and an adatom, a finer k-mesh than the energies' moved an energy of adsorption by up to 0.01 eV (0.5%), a wider cell (where the site was the same) by 0.01 eV (0.6%), and more held layers by 0.07 eV (3.3%), where the percentages are of those energies' mean size.", "method": "Plane-wave PAW DFT in our DFT code. rev-vdW-DF2 made the structures and vibrations, from starts that learned potentials proposed, and r²SCAN+rVV10, optB88-vdW and RPBE are single points on those structures. optB88-vdW is close kin to rev-vdW-DF2, so their agreement shows little, and RPBE has no dispersion, so it binds large fragments too weakly. A star marks what is adsorbed. Each fragment is alone in its cell on a clean face, where a film that grows is crowded and rough. Energies are electronic, with no zero-point energy unless they say so. The slab is Ru64, with its lowest 32 atoms held, in a cell of 1.02 nm² by 25 Å, with a dipole correction. Its k-mesh is 2×2 shifted for structures and 3×3 shifted for energies, which are extrapolated from a Gaussian smearing of 0.2 eV. Each energy had a search for lower electronic states. rev-vdW-DF2's also tested for a magnet, and the other methods have spin only where it found one. Wavenumbers are with the slab held still, so by the reduced mass the stretch of a bond to one of its atoms is too low, by up to about half where that atom is much the lighter. Reactants and products are each at their lowest found, and apart, from runs that aren't among those timed here. Atoms count as bonded within 1.22 times the sum of their covalent radii plus 0.1 Å, and hollows of different stacking aren't told apart.", "search": "The learned potential PET-MAD began 18 scans and 40 guesses with the bonds half made, and refined the lowest, which it also tried at 24 other places. Another learned potential climbed from 32 copies of the lowest tops. DFT tried 2 of the lowest paths, and a lower one may exist. Moves between sites and conformers are taken to be faster than the step. One calculator jumped between all these structures, which is the likely cause of any warning on its trajectory's energy.", "known_errors": ["Against 15 barriers of small molecules on Ru, Rh, Ir and NiAl, derived from measurements (three are those of functionals that match molecular beams, one of them RPBE), the mean absolute error was 0.41 eV (46% of the mean size) in rev-vdW-DF2, 0.50 (55%) in r²SCAN+rVV10, 0.35 (39%) in optB88-vdW and 0.16 (18%) in RPBE. On average rev-vdW-DF2 put the 7 from the gas 0.56 eV (77%) too low, the 5 splittings on the surface 0.29 eV (31%) too low and the 3 recombinations 0.28 eV (22%) too high. In rev-vdW-DF2, 29 differences between them of over 0.2 eV (0.87 on average) were 58% off, and 86% had the right sign. So rev-vdW-DF2 missed our pass mark (0.2 eV and 25%, with differences under 50% off and 85% right in sign). RPBE met it. Trends between faces are barely tested. No measured case had a halogen, a precursor or a large ligand, or was on Mo or a silicide.", "A random 162 steps were searched again on PET-MAD alone, about three times as hard and from another seed. In rev-vdW-DF2 its top was over 0.1 eV lower (about 14% of a typical barrier) in 24, and that much higher in 11. Only 10 of the lower ones were converged saddles that lead to the products, and those were at most 0.5 eV lower.", "As a test of the program alone, VASP made r²SCAN+rVV10 single points on the same structures for 1099 steps of smaller fragments without spin. Its barriers differed from our DFT code's by a mean 0.004 eV (0.6% of their mean size), and by at most 0.03."], "outcome": "The top is a saddle that was converged on DFT's forces, with a negative curvature along its mode. DFT relaxations from its two sides gave the structures before and after it. Those could stop at 0.05 eV/Å, so either may be a shelf and no true minimum.", "top_above_the_reactants_eV": {"rev-vdW-DF2": 0.69, "r²SCAN+rVV10": 0.74, "optB88-vdW": 0.76, "RPBE": 0.71, "range": "0.07 eV, 10% of their mean size (0.07 eV without RPBE)"}, "reaction_energy_eV": {"rev-vdW-DF2": -0.19, "r²SCAN+rVV10": -0.25, "optB88-vdW": -0.06, "RPBE": -0.06, "range": "0.19 eV, 136% of their mean size (0.19 eV without RPBE)", "signs": "agree"}, "rates": {"about": "By transition-state theory, at kT/h over the highest in free energy of the top and the two sides, with no tunnelling, diffusion or count of equivalent paths. Where two fragments meet, a constant is per site, and is to be multiplied by both coverages. The adsorbate's atoms vibrate harmonically on a rigid slab, with imaginary modes and those under 50 cm⁻¹ raised to that, which understates the entropy of what is loosely bound.", "°C": [200, 300, 400], "forward": {"rev-vdW-DF2_zero_point_change_to_the_top_eV": -0.15, "rev-vdW-DF2_prefactor_over_the_top_at_300_°C_per_s": "1.2e+13", "log10_rate_constant_per_s": {"rev-vdW-DF2": [7.3, 8.4, 9.2], "r²SCAN+rVV10": [6.7, 7.9, 8.8], "optB88-vdW": [6.5, 7.7, 8.6], "RPBE": [7.1, 8.2, 9.0], "range": [0.8, 0.7, 0.6], "range_without_RPBE": [0.8, 0.7, 0.6]}}, "backward": {"rev-vdW-DF2_zero_point_change_to_the_top_eV": 0.01, "rev-vdW-DF2_prefactor_over_the_top_at_300_°C_per_s": "1.8e+13", "log10_rate_constant_per_s": {"rev-vdW-DF2": [3.7, 5.5, 6.7], "r²SCAN+rVV10": [2.5, 4.5, 5.8], "optB88-vdW": [4.3, 5.9, 7.1], "RPBE": [4.9, 6.4, 7.5], "range": [2.4, 1.9, 1.7], "range_without_RPBE": [1.8, 1.4, 1.3]}}}, "in_rev-vdW-DF2": {"apart": {"CH3C(CH)OH*": "C to 3 Ru; C to 1 Ru; O to 1 Ru", "CH2C(CH)OH*": "C to 3 Ru; C to 1 Ru; C to 2 Ru; H to 1 Ru", "H*": "H to 3 Ru"}, "along_the_path": {"before": {"eV_against_the_top_on_the_structures_mesh": -0.45, "parting_C4–H6_Å": 1.1, "bonded": "C to 3 Ru; H to 1 Ru; C to 1 Ru"}, "top": {"eV_against_the_top_on_the_structures_mesh": 0.0, "parting_C4–H6_Å": 1.52, "bonded": "C to 3 Ru; C to 1 Ru (×2); H to 1 Ru"}, "after": {"eV_against_the_top_on_the_structures_mesh": -0.67, "parting_C4–H6_Å": 2.53, "bonded": "C to 3 Ru; C to 1 Ru (×2); H to 3 Ru"}}, "at_the_top": {"bonds_to_the_slab_Å": {"C1–Ru(s)": [2.05, 2.2, 2.37], "C3–Ru(s)": [2.33], "C4–Ru(s)": [2.29], "H6–Ru(s)": [1.68]}, "own_bonds_Å": {"C1–H2": 1.13, "C1–C3": 1.43, "C3–C4": 1.48, "C4–H5": 1.1, "C4–H7": 1.1, "C3–O8": 1.37, "O8–H9": 0.98}, "bader_charge_e": -0.43, "bader_charges_e": {"C1": -0.39, "H2": 0.02, "C3": 0.47, "C4": -0.12, "H5": 0.06, "H6": -0.03, "H7": 0.06, "O8": -1.06, "H9": 0.56}, "work_function_eV": {"clean": 5.3, "with_it": 4.83}, "d_band_centre_of_the_bonded_atoms_when_clean_eV": -1.46, "largest_move_of_a_slab_atom_Å": 0.09, "wavenumbers_cm-1": "917i 91 106 155 247 302 320 400 436 445 559 599 705 733 827 1012 1074 1110 1132 1264 1357 1384 1782 2685 2962 3024 3571", "structure_Å": "C1 0.00 0.00 1.58; H2 0.03 -1.00 2.11; C3 0.77 1.01 2.23; C4 0.31 2.42 2.32; H5 0.89 2.95 3.09; H6 0.86 3.56 1.46; H7 -0.76 2.52 2.53; O8 1.73 0.71 3.18; H9 2.11 -0.16 2.97; Ru(s) 0.12 -1.78 0.02; Ru(s) -1.24 0.53 0.04; Ru(s) 1.46 0.58 0.05; Ru(s) 0.11 2.93 0.09"}}, "run_times": ["a search for a fragment's poses with the learned potential PET-MAD (73 atoms): 157 s on 16 vCPUs (AMD EPYC).", "a search for a step's saddles with the learned potential PET-MAD (73 atoms): 732 s on 16 vCPUs (AMD EPYC).", "rev-vdW-DF2 search for a saddle and its ends in our DFT code, with the learned potential PET-MAD choosing the steps (73 atoms): 503 s on 16 vCPUs (AMD EPYC).", "rev-vdW-DF2 relaxation of a slab in our DFT code (64 atoms): 29 s on 16 vCPUs (AMD EPYC).", "rev-vdW-DF2 single point on a slab in our DFT code, with a search for lower electronic states, 3 runs (64 to 73 atoms): 18 to 387 s each on 16 vCPUs (AMD EPYC).", "r²SCAN+rVV10 single point on a slab in our DFT code, with a search for lower electronic states, 2 runs (64 to 73 atoms): 115 to 134 s each on 16 vCPUs (AMD EPYC).", "optB88-vdW single point on a slab in our DFT code, with a search for lower electronic states, 2 runs (64 to 73 atoms): 35 to 48 s each on 16 vCPUs (AMD EPYC).", "RPBE single point on a slab in our DFT code, with a search for lower electronic states, 2 runs (64 to 73 atoms): 31 to 62 s each on 16 vCPUs (AMD EPYC).", "searches for saddles and their ends with a learned potential, and not DFT (73 atoms): 35 s on one shared H100.", "rev-vdW-DF2 force constants of an adsorbate by finite differences in our DFT code, 2 runs (73 atoms): 301 to 652 s each on 16 vCPUs (AMD EPYC)."]}